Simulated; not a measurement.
{"formula": "Ti3IrPd2", "space_group": "P4/mmm", "property": "a calculation that gave no result", "of": {"calculation": "magnetocrystalline anisotropy", "settings": {"functional": "r2SCAN", "self-consistent": false}}, "method": {"name": "magnetocrystalline anisotropy, for the crystal as relaxed in r²SCAN", "program": "dft"}, "notes": ["The remaining notes are on the crystal's structure and ground state.", "r²SCAN can give a metal moments that are too large, or that the real one lacks, and can choose the wrong order."], "caution": "The crystal's structure or ground state is in some doubt; see the notes after the results.", "structure": {"cell": {"a": 2.868, "c": 11.171}, "sites": [["Ti", "1a", 0, 0, 0], ["Ti", "2g", 0, 0, 0.3423], ["Ir", "1d", 0.5, 0.5, 0.5], ["Pd", "2h", 0.5, 0.5, 0.1697]], "relaxed_in": "r²SCAN", "starting_structure": "a calculated one from the Alexandria database"}, "ground_state": {"method": "r²SCAN", "program": "dft", "energy_above_hull_meV_per_atom": 38, "magnetic_order": "antiferromagnetic", "kind_of_order_is_decided_in_this_method": false}, "notes_on_the_results": {"notes": ["The anisotropy is not settled, since the spins' response to spin–orbit coupling could not be solved.", "The remaining notes are on the crystal's structure and ground state.", "The magnetic order is undecided, since the lowest states are too close to rank with confidence."]}, "run_times": {"this_calculation": ["r²SCAN single point with force-theorem magnetic anisotropy, stopped by an error (12 atoms, 196 k-points, spin-polarised): 31 s on 16 vCPUs (AMD EPYC)."]}}